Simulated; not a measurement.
{"formula": "InN", "space_group": "P6_3mc", "property": "point defect", "of": {"defect": "S on N's site"}, "method": {"name": "HSE06 supercell at one k-point, with the atoms relaxed from where r²SCAN left them after a search in PBEsol, and corrected for its size, with r²SCAN's changes of energy in a larger supercell of 140 atoms", "program": "VASP 6.6.1, with our DFT code for the band gap and the permittivities, and pydefect 0.10.1 for the correction", "known_error": "Twenty donors' levels were 0.13 eV from measured ones on average, but the eight deeper than 0.1 eV were 0.3 off and the worst 1.2; those tests had no larger supercell, no relaxation in the hybrid and no host whose gap r²SCAN closes."}, "notes": ["Charges from +1 to −1 were calculated, in a supercell of 72 atoms whose images lie 10.6 Å apart. There, at one mean-value k-point, away from Γ, VASP relaxed nine defect structures with PBEsol, and then, with r²SCAN, the best at each charge that the defect held. A relaxation stops, often at its first step in the second functional, once it is predicted to gain under 4 meV more in the first or 8 meV in the second, and that gain is counted. One that runs out of steps may have up to 50 meV left. The size correction (after Kumagai and Oba) uses a static permittivity of 13.3 to 15.8 by axis, from our DFT code's perturbation theory with r²SCAN. That functional gives this crystal a direct gap of only 0.07 eV, so the permittivity is a rough one, from a coarse k-mesh that avoids the points of high symmetry.", "A shallow level's depth isn't the hybrid's own, since the model takes its mass and permittivity from the study in r²SCAN."], "caution": "Some of these results are doubtful; see the notes after them.", "values": {"host_band_gap_eV": 0.67, "stable_charges": [1, 0], "further_charges_may_be_stable": true, "transition_levels": [{"charges": "+1/0", "above_valence_band_eV": 0.67, "below_conduction_band_eV": 0.0, "kind": "shallow donor"}]}, "structure": {"cell": {"a": 3.548, "c": 5.722}, "sites": [["In", "2b", "1/3", "2/3", 0], ["N", "2b", "1/3", "2/3", 0.3794]], "relaxed_in": "r²SCAN", "starting_structure": "a measured one from the Crystallography Open Database"}, "ground_state": {"method": "r²SCAN", "program": "our DFT code", "energy_above_hull_meV_per_atom": 0, "magnetic_order": "none"}, "notes_on_the_results": {"notes": ["VASP then relaxed the perfect cell and two of the defect's structures in HSE06, on the same lattice. The perfect cell's atoms moved by up to 0.01 Å, which gained 0.00 eV, and the defect's structures were given the same moves beforehand. The valence-band top is the perfect cell's highest level, moved by r²SCAN's step from its k-point to the true top, and the gap of 0.7 eV is HSE06's by our DFT code.", "With r²SCAN, VASP also relaxed the states that are stable or nearly so in a larger supercell, of 140 atoms whose images lie 13.6 Å apart, and corrected them likewise. That changed their energies by −0.12 eV at +1. HSE06 wasn't run in that cell, and its energies at those charges are given the same changes.", "As the Fermi level rises through the gap, the defect's charge goes from +1 to 0. (+1/0) is shallow: no deeper state of its electron was found, and a hydrogen-like model with a calculated band mass of 0.062 free-electron masses binds it by under 0.01 eV. No negative state was found to be stable in the gap.", "Counting from the valence-band top, the study from r²SCAN's energies, in the same gap, has (+1/0) shallow, under 0.01 eV from the conduction-band bottom by a hydrogen-like model.", "At a charge of +1, it has 4 In at 2.47 to 2.50 Å, where N had 4 In at 2.16 Å.", "In HSE06 some of the charge is in a band at a charge of 0, so that state is left out.", "The defect's own relaxation in HSE06 gained 0.00 eV at +1.", "These further numbers aren't settled. A state at a charge of 0 isn't counted, since some of the charge is in a band. If it is counted, then by HSE06's own states, at +1 and 0, (+1/0) lies 1.24 eV inside the conduction band. The energy of so spread an electron depends on the cell. At its one k-point, the perfect crystal's lowest empty level lies 1.37 eV above the conduction-band bottom, and the electron gains up to 0.12 eV by exchange with itself.", "A DX centre isn't ruled out, since the search has missed that deep state of charge −1 in other such donors. With so narrow a gap in r²SCAN the bands are far from parabolic, so the band mass is rough, and so is a shallow level's depth. Only the nearest neighbours are listed, so longer bonds may be left out.", "The remaining notes are on the crystal's structure and ground state.", "In r²SCAN, a gap as narrow as this crystal's is often half the real one, or less."]}, "run_times": {"this_property": ["Our DFT code, r²SCAN single point, 2 runs (4 atoms): 3 s (196 k-points) and 9 s (4,332 k-points) on 4 vCPUs (AMD EPYC).", "Our DFT code, HSE06 single point with band energies, 2 runs (4 atoms, 320 k-points): 15 s (bands at 1 k-point) and 22 s (bands at 3 k-points) on 16 vCPUs (AMD EPYC).", "Our DFT code, r²SCAN single point with band energies (4 atoms, 320 k-points, bands at 4 k-points): 4 s on 4 vCPUs (AMD EPYC).", "Our DFT code, r²SCAN DFPT permittivity and Born charges with their ground state (4 atoms, 144 k-points): 38 s on 4 vCPUs (AMD EPYC).", "Our DFT code, r²SCAN DFPT Γ-point phonons with their ground state (4 atoms, 144 k-points): 2.7 min on 4 vCPUs (AMD EPYC).", "pydefect, finite-size charge corrections, 10 runs: 2 to 3 s each on 4 vCPUs (AMD EPYC), summing to 23 s.", "Its runs, timed or not, include those on the perfect crystal, and the semilocal search for the defect's structures."]}}